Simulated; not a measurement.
{"formula": "EuNiGe", "space_group": "P2_1/c", "property": "magnetic ordering temperature, exchange couplings and magnons", "method": {"name": "r²SCAN+U (U = 5.4 eV on Eu) linear response, with a classical Monte Carlo", "program": "The DFT code and UppASD 6.0.2"}, "notes": ["These values belong to the calculated collinear order, which may well not be the real one, and another order would have others.", "The spins are turned slightly, with all the electrons free to relax, and the energy is mapped on E = −Σ J e·e over pairs of unit vectors, so a positive J favours parallel spins.", "The model leaves out anisotropy, which can hold a collinear order against a small gain.", "The Curie–Weiss temperature is much rougher than an ordering temperature, and can have the wrong sign where couplings compete.", "A coupling's neighbours are the number of such pairs that an atom of its first site has, on average.", "The remaining notes are on the crystal's structure and ground state.", "r²SCAN puts Eu's filled 4f levels too high, which narrows the gap of a compound of divalent Eu or closes it, and its volume can be 5% too small. It also binds trivalent Eu too weakly, by about 0.6 eV for each Eu atom beyond its usual error, in our test against measurement.", "r²SCAN can choose the wrong magnetic order in a metal."], "caution": "Some of these results are doubtful; see the notes after them.", "values": {"curie_temperature_K": null, "mean_field_temperature_K": null, "curie_weiss_temperature_K": 17, "model_keeps_the_order": false, "magnon_bandwidth_meV": null, "mean_spins_with_what_they_induce_μB": {"Eu": 7.04}, "chief_couplings": [{"pair": "Eu–Eu", "distance_Å": 3.63, "neighbours": 1, "J_meV": 1.79}, {"pair": "Eu–Eu", "distance_Å": 3.83, "neighbours": 2, "J_meV": 0.9}, {"pair": "Eu–Eu", "distance_Å": 3.9, "neighbours": 1, "J_meV": 1.43}, {"pair": "Eu–Eu", "distance_Å": 4.0, "neighbours": 2, "J_meV": 1.05}, {"pair": "Eu–Eu", "distance_Å": 5.47, "neighbours": 1, "J_meV": 0.5}, {"pair": "Eu–Eu", "distance_Å": 5.47, "neighbours": 2, "J_meV": 0.25}, {"pair": "Eu–Eu", "distance_Å": 6.87, "neighbours": 2, "J_meV": -0.83}]}, "structure": {"cell": {"a": 6.101, "b": 6.156, "c": 7.513, "beta": 120.46}, "sites": [["Eu", "4e", 0.1975, 0.1394, 0.394], ["Ni", "4e", 0.3868, 0.5952, 0.3262], ["Ge", "4e", 0.2752, 0.6455, 0.5765]], "relaxed_in": "r²SCAN", "starting_structure": "a calculated one from the Materials Project"}, "ground_state": {"method": "r²SCAN", "program": "dft", "energy_above_hull_meV_per_atom": 0, "magnetic_order": "ferromagnetic"}, "notes_on_the_results": {"notes": ["Europium's couplings are weak, so they can be sensitive to the PAW data, to the U, and to the orbitals on which that acts, which here are orthogonalised pseudo-atomic ones.", "In this calculation it is a metal.", "All of one atom's couplings add up to: Eu +4.43 meV. The model fades them out between 12 and 24 Å, and each sum is of the faded ones, though the chief couplings are given whole. Couplings that aren't listed change these sums markedly.", "Cooled in UppASD, the model ends in a spiral with a period of about 18 Å, 0.92 meV per spin below this order. That gain is 29.2% of the cooled state's energy. In that state the Eu–Eu pairs at 4.00 Å that are parallel in this order have a mean cosine of +0.31, and the Eu–Eu pairs at 6.87 Å that are parallel in this order have a mean cosine of −0.50.", "In a classical Monte Carlo (UppASD) the cooled state orders at 13 K, against 24 K in mean field. Since that state isn't the collinear order that was calculated, neither of its temperatures is given as a value. Couplings from small turns may not hold so far from the calculated order, so they suggest only that turning some spins would lower it.", "The response is on a k-mesh of 350 points, with a smearing of 0.1 eV.", "A metal's distant couplings converge slowly. In our test on 142 metals of up to 16 atoms, by the force theorem, a k-mesh 1.5 times as fine, with the couplings faded out by 36 Å, changed the mean-field temperature by a median 1%. It changed those stiffnesses and magnon speeds that we would give as values by a median 3%, and one in ten by over 14%, and it reversed the order's stability against small turns in 9 of the metals."]}, "run_times": {"this_property": ["r²SCAN+U single point (12 atoms, 60 k-points, spin-polarised, light settings): 29 s on 4 vCPUs (AMD EPYC).", "r²SCAN+U single point with exchange couplings (12 atoms, 350 k-points, spin-polarised): 13 min on 16 vCPUs (Intel Xeon).", "UppASD, classical Heisenberg Monte Carlo temperature scan with the model's ground state (4 spins and 1,906 couplings per cell, supercells of some thousands of spins): 9.1 min on 2 vCPUs (Intel Xeon).", "Together these used 3.7 vCPU-hours."]}}